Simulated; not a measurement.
{"formula": "Ti2Mn3Si", "space_group": "P6_3/mmc", "property": "optical response and colour of a metal", "method": {"name": "r²SCAN", "program": "dft", "known_error": "In our tests on 21 metals, its reflectance near 633 nm missed the measured one by 4 percentage points in the median, but by 19 to 28 in copper, TiN and AuAl₂, and in an earlier test by 38 in VN."}, "notes": ["The spectrum is that of independent particles, without local fields or spin–orbit coupling. The free electrons' damping isn't calculated, but taken as 0.1 eV. The transitions between bands are smeared by 0.1 eV, and their lifetimes, which would smooth peaks and dips, are left out.", "A reflectance is a flat surface's at normal incidence, and the colour is that of its mirror reflection in daylight. They and ε are means over polarisations. The film is free-standing and has that mean ε, and the sunlight is AM1.5G. The sphere is far smaller than the wavelength, and a value for a range is a mean over photon energy.", "These are the figures of the magnetic order that is given, and can change much with that order. The plasma energy and colour can be far off if the moments are false. Its magnetic order, with its orbitals, has less symmetry than the structure, and so adds to any difference between polarisations. Domains, or warmth, would average that part out.", "The lowest plasmon is taken as the first energy at which ε₁ rises through zero with an ε₂ under 2, or under 5 if that zero is sharp. The strongest peak of energy loss can lie far higher. Over 8 eV ε₁ often grazes zero, so the plasmon can be many eV wide, and another zero could have counted. Its energy hasn't been tested against measurement.", "The remaining notes are on the crystal's structure and ground state.", "r²SCAN can give a metal moments that are too large, or that the real one lacks, and can choose the wrong order."], "caution": "The crystal's structure or ground state is in some doubt; see the notes after the results.", "values": {"unscreened_plasma_energy_of_free_electrons_eV": 2.48, "polarisation_of_plasmon_and_onset": "along c", "lowest_plasmon_eV": 19.2, "interband_onset_eV": null, "reflectance_percent": {"450 nm": 54, "550 nm": 55, "633 nm": 58, "650 nm": 59}, "permittivity_at_633_nm": {"ε1": -0.06, "ε2": 26}, "interband_ε2": {"0.5 eV": 57, "0.75 eV": 45, "1 eV": 46, "1.25 eV": 40, "1.5 eV": 35, "2 eV": 25, "3 eV": 19, "5 eV": 8.8}, "plasmonic_quality_−ε1/ε2_at_633_nm": 0.0, "colour_CIELAB": {"L*": 79, "a*": 1, "b*": 1, "C*": 2}, "sunlight_absorbed_by_an_opaque_piece_percent": 41, "daylight_through_a_10_nm_film_percent": 19, "width_of_hyperbolic_range_eV": null, "absorption_of_a_small_sphere_in_water_um2_per_um3": {"400 to 700 nm": 12, "700 to 1350 nm": 3.7}, "mean_interband_ε2_from_800_to_2500_nm": 44}, "structure": {"cell": {"a": 4.847, "c": 7.959}, "sites": [["Ti", "4f", "1/3", "2/3", 0.062], ["Mn", "6h", 0.8288, 0.6576, 0.25], ["Si", "2a", 0, 0, 0]], "relaxed_in": "r²SCAN", "starting_structure": "a calculated one, made by putting other elements into a structure from the Materials Project or the Crystallography Open Database and relaxing it with the learned potential PET-OMat"}, "ground_state": {"method": "r²SCAN", "program": "dft", "energy_above_hull_meV_per_atom": 21, "magnetic_order": "ferrimagnetic", "kind_of_order_is_decided_in_this_method": false}, "notes_on_the_results": {"notes": ["The free electrons' plasma energy is 2.48 eV (2.3 across c and 2.8 along c). The plasmon is given for light polarised along c, where the crystal conducts best. That polarisation's ε₁ first rises through zero at 0.62 eV, but with an ε₂ of 46 that is too damped to count as a plasmon. The lowest zero that is sharp, or has little loss, is the plasmon at 19.20 eV.", "For light polarised along c, the ε₂ of the transitions between bands is already over 1 at 0.3 eV, the lowest energy that is looked at, so no onset is given. A clear window, in which it stays under 1 just above the plasmon, is looked for only where the plasmon lies under 5 eV.", "At 633 nm, by axis, ε is 0.52 + 27i across c and −1.2 + 25i along c.", "The absorption of a small sphere of it in water has no strong, clear peak between 0.5 and 5 eV, but rises to 61 μm² per μm³ by 5 eV. The sphere's plasmon needs ε₁ near −3.5 and a small ε₂.", "From 1.85 eV to 2.42 eV, ε₁ is negative for one polarisation and positive for another, and that is the widest of several such stretches. But to count as hyperbolic it has to be larger in size than ε₂ in both, and no such range is 0.05 eV wide. Within that stretch it comes nearest at 2.00 eV, where ε is 0.32 + 26i across c and −0.72 + 24i along c.", "The order of its spins splits polarisations that the structure makes alike, so its contrast between polarisations and any hyperbolic range may owe something to that order, and aren't given as values.", "The remaining notes are on the crystal's structure and ground state.", "The magnetic order is undecided, since the runs disagree on how the lowest states rank.", "In its magnetic order, a distortion strains the crystal by up to 2.1% and shifts atoms by up to 0.03 Å, which is averaged out in the structure that is given."]}, "run_times": {"this_property": ["r²SCAN single point with independent-particle optics (12 atoms, 576 k-points, 144-point k-mesh for the optics, 177 bands, k·p interpolation between the k-points, spin-polarised): 1.7 min on 16 vCPUs (AMD EPYC)."]}}